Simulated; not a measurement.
{"formula": "WP2O7", "space_group": "P2_1", "property": "orbital make-up of the electronic states", "method": {"name": "r²SCAN+U (U = 3 eV on W), with Löwdin's projections of the states", "program": "our DFT code", "known_error": "In our tests on eleven compounds of Cr to Ni, VASP's U, which acts on other orbitals than our DFT code's, gave the d states 1 to 9 points more of the valence edge, in one made the lowest empty state another band's, and moved the d states' centre up by up to 0.4 eV and the anion's p down by up to 0.6 in the five where those were compared, while another choice of orbitals often changes a share by 10 to 60% of itself."}, "notes": ["Our DFT code projects the states on free atoms' orbitals, made orthogonal by Löwdin's method, and our own script averages over energy, so counts and shares are approximate.", "A shell's centre is the mean energy of the middle 80% of its filled states, over all its element's atoms, and its marks are the means around their 10% and 90% points. Its count includes its share of the bonds, so a formally empty shell has one too.", "Energies are from the valence-band top, and states are counted down to −12 eV. A shell may have gaps between its marks, so its centre is a mean and needn't be a level. Weight in a distant band can pull a mark far out, and the centre too.", "The U lowers the filled states of the shell that it acts on and raises the empty ones, so these figures depend on its size.", "The shares of the highest filled and the lowest empty state are means over any states that are degenerate with them. Those within 0.3 eV can differ, since a flatter band nearby can outweigh that state.", "The rest of the states lies in shells that aren't named, such as most elements' outer s, or in no orbital, as between the atoms. Most metals' empty p shells aren't projected on, so their neighbours' counts and shares take in part of that weight.", "These states are calculated without spin–orbit coupling, which would split W 5d.", "The remaining notes are on the crystal's structure and ground state.", "The gap in r²SCAN+U may be too narrow, but a U on Mo or W can also open a gap in a crystal that is really a metal.", "The magnetic orders were compared without spin–orbit coupling, which is strong on W, and can change which is lowest.", "r²SCAN+U can choose the wrong magnetic order, or give one to a crystal that really has none."], "caution": "Some of these results are doubtful; see the notes after them.", "structure": {"cell": {"a": 4.927, "b": 8.355, "c": 7.032, "beta": 106.75}, "sites": [["W", "2a", 0.219, 0, 0.2288], ["P", "2a", 0.2359, 0.7363, 0.6109], ["P", "2a", 0.3852, 0.3106, 0.0026], ["O", "2a", -0.0089, 0.6797, 0.6843], ["O", "2a", 0.1349, 0.838, 0.4294], ["O", "2a", 0.1475, 0.4328, 0.9628], ["O", "2a", 0.2869, 0.1399, 0.004], ["O", "2a", 0.4233, 0.8534, 0.7788], ["O", "2a", 0.4245, 0.5955, 0.5889], ["O", "2a", 0.4342, 0.8273, 0.14]], "relaxed_in": "r²SCAN+U (U = 3 eV on W)", "starting_structure": "a calculated one from the Alexandria database"}, "values": {"filled_shells": {"W 5d": {"electrons_per_atom": 3.5, "centre_eV": -4.02, "lower_mark_eV": -8.6, "upper_mark_eV": -0.1}, "P 3p": {"electrons_per_atom": 1.1, "centre_eV": -7.26, "lower_mark_eV": -10.3, "upper_mark_eV": -3.9}, "O 2p": {"electrons_per_atom": 5.0, "centre_eV": -4.88, "lower_mark_eV": -8.8, "upper_mark_eV": -2.5}}, "shares_within_0.3_eV_of_the_valence_band_top_percent": {"W 5d": 57, "O 2p": 37, "P 3p": 2, "the rest": 4}, "shares_within_0.3_eV_of_the_conduction_band_bottom_percent": {"W 5d": 74, "O 2p": 19, "P 3p": 3, "the rest": 4}, "shares_of_the_highest_filled_state_percent": {"W 5d": 57, "O 2p": 39, "P 3p": 1, "the rest": 3}, "shares_of_the_lowest_empty_state_percent": {"W 5d": 75, "O 2p": 17, "P 3p": 4, "the rest": 4}, "other_spins_edge_below_the_valence_band_top_eV": 2.11, "other_spins_edge_above_the_conduction_band_bottom_eV": 0.99, "top_and_bottom_have_opposite_spins": false}, "ground_state": {"method": "r²SCAN+U", "program": "our DFT code", "energy_above_hull_meV_per_atom": 0, "magnetic_order": "ferromagnetic", "kind_of_order_is_decided_in_this_method": false}, "notes_on_the_results": {"notes": ["What a shell has below the lowest energy that is counted, as in the 2s bands of N, O and F, is left out, so its count can be short. That limit may run through a band here, so the marks and centres of P 3p may depend on it.", "The remaining notes are on the crystal's structure and ground state.", "The magnetic order is undecided, since the lowest states are too close to rank with confidence.", "The gap depends on the order: in r²SCAN+U and on the same k-points, another state, with opposed spins and no net moment, has a gap that is 0.08 eV wider.", "The electrons with a U may settle in several states, and this is the lowest that a search found in this cell."]}, "run_times": {"this_property": ["Our DFT code, r²SCAN+U single point with density of states (20 atoms, 72 k-points, 756-point k-mesh for the density of states, spin-polarised): 94 s on 16 vCPUs (AMD EPYC)."]}}